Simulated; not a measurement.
{"title": "On HfF₄(100) with one added HfF₄ unit, one Hf atom takes 4 H in exchange for the surface's halide", "sort": "ligand exchange", "process": "A model of a step in thermal atomic layer etching. Materials and reagents are varied systematically, so this pair needn't be a known or workable etch.", "surface": "HfF₄(100) with one added HfF₄ unit. The reacting atom is the added Hf. As prepared it has 6 F as neighbours, of which 2 F are terminal. But the starting surface here is a rebuilt form that a search found, 0.09 eV below the prepared one in r²SCAN+rVV10, in which the Hf atom has 6 F as neighbours.", "notation": "Each energy is that of its equation's right side less the left, so it's negative where energy is released. What isn't in square brackets is a gas.", "series": [{"series": "On fluorides and fluorinated surfaces, a metal atom takes 4 H in exchange for the surface's halide", "what_changes": "the surface", "here": "HfF₄(100) with one added HfF₄ unit"}, {"series": "On surfaces of HfF₄, a metal atom takes 4 H in exchange for the surface's halide", "what_changes": "the face or the site", "here": "HfF₄(100) with one added HfF₄ unit"}, {"series": "On HfF₄(100) with one added HfF₄ unit, one Hf atom takes 4 of an anionic ligand in exchange for the surface's halide", "what_changes": "the ligand", "here": "H"}, {"series": "On HfF₄(100) with one added HfF₄ unit, one Hf atom takes one H after another", "what_changes": "their number", "here": 4}, {"series": "On fluorides and fluorinated surfaces, a metal atom takes as many H as its valence", "what_changes": "the surface", "here": "HfF₄(100) with one added HfF₄ unit"}], "method": {"slab": "The slab was cut from the crystal, at r²SCAN+rVV10's lattice, as a stoichiometric and nonpolar one whose ending the learned potential PET-MAD chose. Both its sides were relaxed in r²SCAN+rVV10 before its lowest atoms were held. One formula unit was then put on top, in the lowest place that the potential found, as a model of a rough surface. A search with that potential then led to a lower form of its top, which DFT confirmed and relaxed. For this record DFT relaxed all but the 54 held atoms of the slab's 165 (Hf₃₃F₁₃₂), in a periodic cell of 12.51 by 12.51 Å at 104° (1.52 nm²) that is 35 Å high.", "dft": "Plane-wave PAW DFT in our DFT code, with a cutoff of 570 eV (around which the plane waves fade out), the Γ point alone, Gaussian smearing of 0.02 eV and a dipole correction. Each gas is one molecule in a box, at the same cutoff. Structures were converged on r²SCAN+rVV10's own forces, to 0.03 eV/Å unless a doubt says otherwise, by our optimiser, in which a learned potential only chooses the next point. Each energy is then a single point with a search for lower electronic states, magnetic ones included. The values in HSE06-D3(BJ), rev-vdW-DF2, RPBE and ωB97M-V are such single points on r²SCAN+rVV10's structures, and not those methods' own minima or saddles. RPBE has no dispersion term, so can put a state that dispersion binds, as it does a large adsorbed molecule, far too high.", "search": "Each changed surface was searched with the potential PET-MAD-S 1.6, learned from r²SCAN without spin, with D3(BJ) added, in 480 to 768 relaxations from random starts, short hot dynamics, ligands placed anew and hops of anions. Only forms in which every ligand is whole and bonded to the reacting atom, and no other metal atom has moved by over 1.6 Å, were counted. Those counts include a deeper search, from new starts and with more moves of anions, for the surface with 3 H on its Hf atom and 3 F fewer, the surface with 4 H on its Hf atom and 4 F fewer and the surface without its Hf atom and 4 F. The vacancy was also searched without the limit on moves, which gained 0.1 eV at most. More starts were then made from these states' forms and their relatives' (with other ligands, or more or fewer, on this slab or a like one), and most were first relaxed and ranked with a second learned potential. Such a start led DFT to the given form of [the starting surface] and [the surface with 3 H on its Hf atom and 3 F fewer]. This record's counts and times leave out that ranking, and the starts that weren't kept. Molecules' shapes and spins were searched with the learned potential OrbMol-v2. DFT relaxed the lowest one or few of each, and its own lowest is given. A lower form may exist.", "crystal": "The bulk crystal is HfF₄ in the space group C2/c, relaxed in r²SCAN+rVV10, with a 3×3×4 mesh of k-points."}, "known_errors": ["This sort missed our check against the temperatures at which chlorosilanes and TiCl₄ begin to etch fluoride powders, which tests only an order. Over 17 cases, the energy of an atom's whole removal from one flat face in r²SCAN+rVV10 put 28 of 38 like pairs (74%) in the measured order, where the mark was 75% and chance gives 50%. Those cases rest on seven slabs, and no other ligand or sort of surface was tested.", "A search with twice the effort and another seed led DFT to a form of one of the changed surfaces over 0.1 eV lower in 11 of 46 repeated cases (by up to 1.33 eV). Those repeats were made without any deeper search. On halides, slabs with 1.5 to 2.1 times the atoms changed 12 cases' energies by 0.076 eV on average (2.1% of their mean size), and by at most 0.22. VASP, on the same structures and where it found the same total moments, changed 26 cases' energies by 0.035 eV on average (1.3% of their mean size), and by at most 0.18. A finer k-mesh changed 24 cases' energies by 0.007 eV on average (0.2% of their mean size), and by at most 0.08.", "With two or more ligands on the atom, one search alone can miss a far lower form. ", "Molecules and crystals passed our check of the changes between like cases, against measured or tabulated enthalpies, which include the vibrations that these energies lack. r²SCAN+rVV10's mean errors, with their shares of the enthalpies' mean size, were 0.17 eV (5%) for 19 sublimations of halides, 0.10 eV (9%) for 13 gaseous dimers and adducts, 0.31 eV (33%) for 9 gas reactions that each exchange two to four F for Cl (half of it from InF₃ alone) and 0.33 eV (35%) for 4 reactions that form gaseous acetylacetonates. In the first two groups its values mostly lie above the enthalpies. On r²SCAN+rVV10's structures the four shares were 4, 8, 50 and 52% in HSE06-D3(BJ); 11, 10, 39 and 46% in rev-vdW-DF2; 43, 42, 41 and 53% in RPBE; 4, 5, 35 and 24% in ωB97M-V.", "Energies are electronic ones, extrapolated to no smearing, with no zero-point, thermal or entropy terms and no spin–orbit coupling. They hold for this slab and coverage, and the slab's size wasn't varied for this case.", "These are differences between minima. No barrier was calculated, nor any decomposition of the ligands, and each gas is the one written molecule, though some would condense or form larger ones."], "values": [{"quantity": "energy to take up the last ligand from its acid", "definition": "[the surface with 3 H on its Hf atom and 3 F fewer] + H₂ → [the surface with 4 H on its Hf atom and 4 F fewer] + HF", "eV": {"r²SCAN+rVV10": 1.94, "HSE06-D3(BJ)": 1.63, "rev-vdW-DF2": 1.76, "RPBE": 1.48, "ωB97M-V": 1.84}, "agreement": "The 4 methods with dispersion agree on the sign, and span 0.31 eV, or 16% of r²SCAN+rVV10's value. RPBE, without dispersion, has the same sign as r²SCAN+rVV10."}, {"quantity": "energy for the atom to leave with its ligands", "definition": "[the surface with 4 H on its Hf atom and 4 F fewer] → [the surface without its Hf atom and 4 F] + HfH₄", "eV": {"r²SCAN+rVV10": 3.96, "HSE06-D3(BJ)": 3.87, "rev-vdW-DF2": 3.6, "RPBE": 2.51, "ωB97M-V": 3.71}, "agreement": "The 4 methods with dispersion agree on the sign, and span 0.36 eV, or 9% of r²SCAN+rVV10's value. RPBE, without dispersion, has the same sign as r²SCAN+rVV10."}, {"quantity": "energy for the atom to leave as its plain halide", "definition": "[the starting surface] → [the surface without its Hf atom and 4 F] + HfF₄", "eV": {"r²SCAN+rVV10": 2.21, "HSE06-D3(BJ)": 1.61, "rev-vdW-DF2": 1.27, "RPBE": -0.78, "ωB97M-V": 2.27}, "agreement": "The 4 methods with dispersion agree on the sign, and span 1.00 eV, or 45% of r²SCAN+rVV10's value. RPBE, without dispersion, has the opposite sign to r²SCAN+rVV10."}, {"quantity": "energy of the whole removal from this site", "definition": "[the starting surface] + 4 H₂ → [the surface without its Hf atom and 4 F] + HfH₄ + 4 HF", "eV": {"r²SCAN+rVV10": 11.84, "HSE06-D3(BJ)": 10.42, "rev-vdW-DF2": 10.68, "RPBE": 8.15, "ωB97M-V": 11.28}, "agreement": "The 4 methods with dispersion agree on the sign, and span 1.42 eV, or 12% of r²SCAN+rVV10's value. RPBE, without dispersion, has the same sign as r²SCAN+rVV10."}, {"quantity": "energy of the whole removal from the bulk crystal", "definition": "[one Hf atom's share of the bulk crystal] + 4 H₂ → HfH₄ + 4 HF", "eV": {"r²SCAN+rVV10": 12.35, "HSE06-D3(BJ)": 11.19, "rev-vdW-DF2": 11.39, "RPBE": 9.42, "ωB97M-V": 11.78}, "agreement": "The 4 methods with dispersion agree on the sign, and span 1.16 eV, or 9% of r²SCAN+rVV10's value. RPBE, without dispersion, has the same sign as r²SCAN+rVV10."}, {"quantity": "energy to take up the last ligand from another reagent", "definition": "[the surface with 3 H on its Hf atom and 3 F fewer] + SiH₄ → [the surface with 4 H on its Hf atom and 4 F fewer] + SiH₃F", "eV": {"r²SCAN+rVV10": 0.78, "HSE06-D3(BJ)": 0.63, "rev-vdW-DF2": 0.66, "RPBE": 0.5, "ωB97M-V": 0.74}, "agreement": "The 4 methods with dispersion agree on the sign, and span 0.15 eV, or 19% of r²SCAN+rVV10's value. RPBE, without dispersion, has the same sign as r²SCAN+rVV10."}, {"quantity": "energy of the whole removal from this site by that reagent", "definition": "[the starting surface] + 4 SiH₄ → [the surface without its Hf atom and 4 F] + HfH₄ + 4 SiH₃F", "eV": {"r²SCAN+rVV10": 7.21, "HSE06-D3(BJ)": 6.42, "rev-vdW-DF2": 6.28, "RPBE": 4.26, "ωB97M-V": 6.87}, "agreement": "The 4 methods with dispersion agree on the sign, and span 0.93 eV, or 13% of r²SCAN+rVV10's value. RPBE, without dispersion, has the same sign as r²SCAN+rVV10."}], "notes": ["HSE06-D3(BJ), rev-vdW-DF2 and above all RPBE put the prepared surface below the rebuilt one, which shifts their values wherever only one side is rebuilt.", "In the search for the surface with 3 H on its Hf atom and 3 F fewer, the learned potential met a form 2.83 eV below the given one, in which a ligand broke up or bonded to another atom than a metal's, and which DFT didn't calculate. That potential is unreliable where electrons pass to such a metal: it put a hydride on ZrF₄ 2.2 eV lower with its H moved to an F, which in r²SCAN+rVV10 is 2.7 eV higher.", "With 3 H, a form with a ligand on a neighbouring atom may lie lower.", "With 3 H, 1 H lies under the surface, and no way there was calculated. So that state's energy isn't that of binding on top.", "With 3 H, the Hf atom has moved 2.8 Å from its place in the rebuilt surface.", "In the search for the surface with 4 H on its Hf atom and 4 F fewer, the learned potential met a form 2.72 eV below its own lowest, in which a ligand broke up or bonded to another atom than a metal's, and which DFT didn't calculate. That potential is unreliable where electrons pass to such a metal: it put a hydride on ZrF₄ 2.2 eV lower with its H moved to an F, which in r²SCAN+rVV10 is 2.7 eV higher.", "With 4 H, a form with a ligand on a neighbouring atom may lie lower.", "With 4 H, 1 H lies under the surface, and no way there was calculated. So that state's energy isn't that of binding on top.", "With 4 H, the Hf atom has moved 2.8 Å from its place in the rebuilt surface."], "states": {"about": "All of these are r²SCAN+rVV10's, unless a key names another method. An atom's number is its place in the cell, and a bonded neighbour is any atom within about 1.3 times the sum of the covalent radii. A slab's gap and edges are those of the whole thin slab at its k-points, surface states and underside included, so they aren't the material's own. Where a molecule has no bound empty level, its LUMO is a state of its box. The dipole is the whole cell's, and is positive where its positive end is on top. Numbers differ from state to state. Positions are those of the reacting atom, its ligands and their bonded neighbours, or of the atoms around a vacancy, with the vacuum along +z.", "each": [{"state": "the starting surface", "formula": "Hf₃₃F₁₃₂", "other_starts_relaxed_by_dft_lie_higher_by_eV": [0.09], "bonded_neighbours_Å": {"Hf161": "F165 1.88, F150 1.98, F163 2.03, F162 2.05, F144 2.06, F164 2.07"}, "bonds_that_tie_it_to_the_surface_Å": {"Hf161": [1.98, 2.03, 2.05, 2.06, 2.07]}, "bader_charges_e": {"Hf161": 2.91}, "gap_eV": {"r²SCAN+rVV10": 5.83, "HSE06-D3(BJ)": 7.43}, "band_edges_from_the_vacuum_eV": {"r²SCAN+rVV10": {"highest_filled": -10.15, "lowest_empty": -4.32}, "HSE06-D3(BJ)": {"highest_filled": -11.32, "lowest_empty": -3.89}}, "dipole_e_Å": 0.37, "positions_Å": "F144 2.66 -0.51 17.29; F150 2.11 -2.61 18.68; Hf161 2.89 -0.89 19.29; F162 3.44 1.08 19.09; F163 0.98 -0.21 19.30; F164 4.79 -1.47 18.71; F165 3.14 -1.11 21.14"}, {"state": "the surface with 3 H on its Hf atom and 3 F fewer", "formula": "Hf₃₃H₃F₁₂₉", "other_starts_relaxed_by_dft_lie_higher_by_eV": [0.39, 0.45, 0.55, 0.6, 0.65], "bonded_neighbours_Å": {"Hf161": "F162 1.88, F147 2.08, F140 2.09, F150 2.12, H165 1.92, H163 1.94, H164 2.01"}, "bonds_that_tie_it_to_the_surface_Å": {"Hf161": [2.08, 2.09, 2.12]}, "ligands'_bonds_to_metal_atoms_Å": ["H: H163–Hf29 1.93, H163–Hf161 1.94", "H: H164–Hf29 1.97, H164–Hf161 2.01", "H: H165–Hf29 2.02, H165–Hf161 1.92"], "rise_from_its_starting_place_Å": -0.08, "bader_charges_e": {"Hf161": 2.61, "H163": -0.51, "H164": -0.56, "H165": -0.49, "sum over the ligands": -1.57}, "gap_eV": {"r²SCAN+rVV10": 4.27, "HSE06-D3(BJ)": 5.32}, "dipole_e_Å": 0.17}, {"state": "the surface with 4 H on its Hf atom and 4 F fewer", "formula": "Hf₃₃H₄F₁₂₈", "other_starts_relaxed_by_dft_lie_higher_by_eV": [0.18, 0.45, 0.57, 0.76, 0.77, 0.82], "bonded_neighbours_Å": {"Hf159": "F161 1.88, F146 2.09, F138 2.11, H165 1.93, H162 1.94, H163 1.95, H164 2.01"}, "bonds_that_tie_it_to_the_surface_Å": {"Hf159": [2.09, 2.11]}, "ligands'_bonds_to_metal_atoms_Å": ["H: H162–Hf32 1.97, H162–Hf159 1.94", "H: H163–Hf29 1.94, H163–Hf159 1.95", "H: H164–Hf29 2.00, H164–Hf32 2.28, H164–Hf159 2.01", "H: H165–Hf29 2.04, H165–Hf159 1.93"], "rise_from_its_starting_place_Å": -0.1, "bader_charges_e": {"Hf159": 2.52, "H162": -0.52, "H163": -0.52, "H164": -0.56, "H165": -0.5, "sum over the ligands": -2.11}, "gap_eV": {"r²SCAN+rVV10": 4.23, "HSE06-D3(BJ)": 5.26}, "band_edges_from_the_vacuum_eV": {"r²SCAN+rVV10": {"highest_filled": -8.86, "lowest_empty": -4.62}, "HSE06-D3(BJ)": {"highest_filled": -9.49, "lowest_empty": -4.23}}, "dipole_e_Å": 0.15, "positions_Å": "Hf29 5.78 -1.95 16.91; Hf32 2.18 -4.10 16.96; F138 2.32 -2.85 18.63; F146 5.64 -4.91 18.99; Hf159 4.30 -3.33 19.19; F161 4.14 -3.03 21.05; H162 3.37 -4.81 18.36; H163 6.05 -2.62 18.71; H164 4.29 -3.26 17.18; H165 4.41 -1.58 18.37"}, {"state": "H₂", "formula": "H₂", "bonded_neighbours_Å": {"H1": "H2 0.74"}, "bader_charges_e": {"H1": 0.0, "H2": 0.0}}, {"state": "HF", "formula": "HF", "bonded_neighbours_Å": {"H1": "F2 0.92"}, "bader_charges_e": {"H1": 0.72, "F2": -0.72}}, {"state": "the surface without its Hf atom and 4 F", "formula": "Hf₃₂F₁₂₈", "other_starts_relaxed_by_dft_lie_higher_by_eV": [0.29], "bonded_neighbours_Å": {"F144": "Hf24 1.88", "F149": "Hf32 1.87", "F160": "Hf29 1.87", "Hf24": "F144 1.88, F145 1.91, F123 2.11, F118 2.12, F132 2.16, F117 2.19, F133 2.23", "Hf25": "F143 1.87, F133 2.01, F119 2.02, F110 2.02, F124 2.04, F116 2.11", "Hf32": "F149 1.87, F111 2.06, F138 2.06, F135 2.07, F115 2.09, F140 2.13, F137 2.18", "Hf27": "8 F at 2.06 to 2.13"}, "gap_eV": {"r²SCAN+rVV10": 6.04, "HSE06-D3(BJ)": 7.61}, "dipole_e_Å": 0.0, "positions_Å": "Hf24 2.93 2.69 17.87; Hf25 -0.49 0.46 17.83; Hf27 2.47 -0.37 15.09; Hf32 2.19 -4.04 16.97; F144 3.65 1.93 19.43; F149 2.15 -3.84 18.83; F160 5.85 -2.02 18.85"}, {"state": "HfH₄", "formula": "HfH₄", "bonded_neighbours_Å": {"Hf1": "H2 1.82, H4 1.82, H3 1.82, H5 1.83"}, "bader_charges_e": {"Hf1": 2.21, "H2": -0.55, "H3": -0.55, "H4": -0.55, "H5": -0.55}, "homo_lumo_gap_eV": {"r²SCAN+rVV10": 4.67, "HSE06-D3(BJ)": 5.68}, "positions_Å": "Hf1 7.76 8.15 7.89; H2 7.14 9.23 6.56; H3 7.94 9.11 9.43; H4 9.38 7.47 7.40; H5 6.59 6.77 8.17"}, {"state": "HfF₄", "formula": "HfF₄", "bonded_neighbours_Å": {"Hf1": "F5 1.89, F2 1.89, F4 1.89, F3 1.89"}, "bader_charges_e": {"Hf1": 2.78, "F5": -0.69}}, {"state": "SiH₄", "formula": "SiH₄", "bonded_neighbours_Å": {"Si1": "H2 1.48, H4 1.48, H3 1.48, H5 1.48"}, "bader_charges_e": {"Si1": 2.77, "H5": -0.69}}, {"state": "SiH₃F", "formula": "SiH₃F", "bonded_neighbours_Å": {"Si1": "H3 1.48, H2 1.48, H4 1.48, F5 1.60"}, "bader_charges_e": {"Si1": 2.96, "H4": -0.7, "F5": -0.87}}]}, "run_times": ["r²SCAN+rVV10 relaxation in our DFT code, with the learned potential PET-MAD choosing the steps, 19 runs (160 to 165 atoms): 95 to 290 s each on 16 vCPUs (AMD EPYC, AMD EPYC 9755, Intel Xeon).", "r²SCAN+rVV10 single point in our DFT code, with a search for lower electronic states, 19 runs (160 to 165 atoms): 228 to 574 s each on 16 vCPUs (AMD EPYC, AMD EPYC 9755, Intel Xeon, Intel Xeon 6975P-C).", "search for low forms with the learned potential PET-MAD and D3(BJ), 11 runs (160 to 165 atoms): 2,324 to 11,916 s each on 16 vCPUs (AMD EPYC, Intel Xeon).", "search for low forms with the learned potential PET-MAD and D3(BJ) (165 atoms): 3,298 s on 32 vCPUs (AMD EPYC).", "rev-vdW-DF2 single point in our DFT code, with a search for lower electronic states, 5 runs (160 to 165 atoms): 113 to 225 s each on 16 vCPUs (AMD EPYC, AMD EPYC 9755, Intel Xeon).", "RPBE single point in our DFT code, with a search for lower electronic states, 5 runs (160 to 165 atoms): 76 to 244 s each on 16 vCPUs (AMD EPYC, AMD EPYC 9755).", "HSE06-D3(BJ) single point in our DFT code, with a search for lower electronic states, 3 runs (165 atoms): 26 to 30 s each on one H100.", "ωB97M-V single point in our DFT code, with a search for lower electronic states, 3 runs (165 atoms): 86 to 88 s each on one H100.", "search for a molecule's low forms with the learned potential OrbMol-v2, 6 runs (2 to 5 atoms): 13 to 18 s each on 8 vCPUs (AMD EPYC, Intel Xeon).", "r²SCAN+rVV10 relaxation of a molecule in our DFT code, with the learned potential OrbMol-v2 choosing the steps, 6 runs (2 to 5 atoms): 10 to 37 s each on 16 vCPUs (AMD EPYC).", "r²SCAN+rVV10 single point of a molecule in our DFT code, with a search for lower electronic states, 6 runs (2 to 5 atoms): 32 to 128 s each on 8 vCPUs (AMD EPYC).", "rev-vdW-DF2 single point of a molecule in our DFT code, with a search for lower electronic states, 6 runs (2 to 5 atoms): 16 to 40 s each on 8 vCPUs (AMD EPYC).", "RPBE single point of a molecule in our DFT code, with a search for lower electronic states, 6 runs (2 to 5 atoms): 8 to 22 s each on 8 vCPUs (AMD EPYC).", "HSE06-D3(BJ) single point of a molecule in our DFT code, with a search for lower electronic states, 5 runs (2 to 5 atoms): 19 to 55 s each on 8 vCPUs (AMD EPYC).", "ωB97M-V single point of a molecule in our DFT code, with a search for lower electronic states, 5 runs (2 to 5 atoms): 66 to 215 s each on 8 vCPUs (AMD EPYC).", "HSE06-D3(BJ) single point in our DFT code, with a search for lower electronic states, 2 runs (160 atoms): 26 to 27 s each on one H200.", "ωB97M-V single point in our DFT code, with a search for lower electronic states, 2 runs (160 atoms): 71 to 72 s each on one H200.", "HSE06-D3(BJ) single point of a molecule in our DFT code, with a search for lower electronic states (5 atoms): 11 s on one H200.", "ωB97M-V single point of a molecule in our DFT code, with a search for lower electronic states (5 atoms): 17 s on one H100.", "r²SCAN+rVV10 single point of the bulk crystal in our DFT code, with a search for lower electronic states (30 atoms): 32 s on 16 vCPUs (AMD EPYC).", "rev-vdW-DF2 single point of the bulk crystal in our DFT code, with a search for lower electronic states (30 atoms): 13 s on 16 vCPUs (AMD EPYC).", "RPBE single point of the bulk crystal in our DFT code, with a search for lower electronic states (30 atoms): 12 s on 16 vCPUs (AMD EPYC).", "HSE06-D3(BJ) single point of the bulk crystal in our DFT code, with a search for lower electronic states (30 atoms): 26 s on one H200.", "ωB97M-V single point of the bulk crystal in our DFT code, with a search for lower electronic states (30 atoms): 43 s on one H200."]}